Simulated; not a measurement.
{"formula": "Mg3WO6", "space_group": "R-3", "property": "electronic permittivity and Born charges", "method": {"name": "HSE06 perturbation theory, with the ions held, on the structure from r²SCAN", "program": "dft", "known_error": "In our tests of HSE06 on 19 crystals without moments, the electronic permittivity was typically 2% from the measured one, and at worst 35% too low."}, "notes": ["The indices and the reflectance, at normal incidence, hold well below the gap and above the vibrations, and the polarisability is by Clausius and Mossotti's relation. A single permittivity is a mean over directions, and the single index and the reflectance follow from the mean electronic permittivity. The principal indices are listed lowest first, and the birefringence is their spread.", "Tensors have x along a and y in the plane of a and b, and a Born tensor is that of the atom at its site's listed position, with a row for each direction of the field. An element's sites are numbered in the structure's order.", "The structure's stability wasn't tested in HSE06.", "The values leave out spin–orbit coupling.", "The remaining notes are on the crystal's structure and ground state.", "In a wide-gap oxide of Ti, V, Nb, Ta, Mo or W, the gap in r²SCAN is typically 0 to 15% below the measured edge of absorption, by our tests.", "With spin–orbit coupling a gap in r²SCAN is usually too narrow, so it needn't be nearer the real one than the gap without."], "structure": {"cell": {"a": 8.619, "c": 10.155}, "sites": [["Mg", "18f", 0.0423, 0.2698, 0.2075], ["W", "3a", 0, 0, 0], ["W", "3b", 0, 0, 0.5], ["O", "18f", 0.0211, 0.1862, 0.8859], ["O", "18f", 0.0248, 0.1979, 0.3974]], "relaxed_in": "r²SCAN", "starting_structure": "a calculated one from the Alexandria database"}, "values": {"electronic_permittivity": 3.62, "refractive_index": 1.9, "principal_refractive_indices": [1.883, 1.912, 1.912], "birefringence": 0.029, "reflectance_below_the_gap": 0.097, "electronic_polarisability_Å3_per_formula_unit": 12.1, "electronic_permittivity_tensor": [[3.66, 0, 0], [0, 3.66, 0], [0, 0, 3.55]], "born_charges_e": [{"site": "Mg", "mean": 2.24, "tensor": [[2.0, -0.11, -0.08], [-0.03, 2.56, -0.17], [-0.42, 0.19, 2.16]]}, {"site": "W1", "mean": 7.03, "tensor": [[6.81, -0.07, 0], [0.07, 6.81, 0], [0, 0, 7.45]]}, {"site": "W2", "mean": 7.01, "tensor": [[7.45, 0.08, 0], [-0.08, 7.45, 0], [0, 0, 6.11]]}, {"site": "O1", "mean": -2.28, "tensor": [[-1.87, 0.57, -0.63], [0.54, -2.76, 1.09], [-0.35, 0.91, -2.21]]}, {"site": "O2", "mean": -2.3, "tensor": [[-1.69, 0.55, -0.41], [0.51, -2.99, 0.85], [-0.29, 0.96, -2.21]]}]}, "ground_state": {"method": "r²SCAN", "program": "dft", "energy_above_hull_meV_per_atom": 33, "magnetic_order": "none"}, "run_times": {"this_property": ["HSE06 single point (20 atoms, 3×3×3 k-mesh): 13 s on 16 vCPUs (AMD EPYC).", "HSE06 DFPT permittivity and Born charges with their ground state (20 atoms, 3×3×3 k-mesh): 4.3 min on 16 vCPUs (AMD EPYC).", "Together these used 73 vCPU-minutes."]}}